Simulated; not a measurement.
{"formula": "VO(TeO3)", "space_group": "P2_1/c", "property": "magnetic ordering temperature, exchange couplings and magnons", "method": {"name": "r²SCAN+U (U = 1 eV on V) fit to collinear orders' energies, with a classical Monte Carlo", "program": "The DFT code and UppASD 6.0.2", "known_error": "On oxides and fluorides with a U it was mostly too low, and came within a quarter of the measured ordering temperature for 7 of 9 in our first test but only 1 of 11 in a second, where it gave 0.1 to 2 times the measured one, and it was far too high for a ferromagnetic iodide."}, "notes": ["The couplings are from the energies of collinear orders, with the relaxed crystal held. 19 runs were made, in cells of up to 48 atoms. The k-meshes have 15 to 32 points.", "The Curie–Weiss temperature is much rougher than an ordering temperature, and can have the wrong sign where couplings compete.", "A coupling's neighbours are the number of such pairs that an atom of its first site has, on average.", "With the same couplings, quantum spins S would have mean-field and Curie–Weiss temperatures (S + 1)/S times as large as these classical ones.", "With a U the couplings and magnons may still be too strong. Classical spins order too low, which can hide that in the temperature.", "The values leave out spin–orbit coupling.", "The remaining notes are on the crystal's structure and ground state.", "r²SCAN+U can choose the wrong magnetic order, or give one to a crystal that really has none.", "A U can give moments to a compound with one d electron that really has none, as it does the metal SrVO₃, and VO₂, whose ions really pair."], "values": {"curie_temperature_K": 24, "mean_field_temperature_K": 61, "curie_weiss_temperature_K": 61, "model_keeps_the_order": true, "magnon_bandwidth_meV": 61, "spin_wave_stiffness_meV_Å2": 45, "exchange_stiffness_pJ_per_m": 0.24, "mean_spins_with_what_they_induce_μB": {"V": 1.0}, "chief_couplings": [{"pair": "V–V", "distance_Å": 2.85, "neighbours": 1, "J_meV": 11.1}, {"pair": "V–V", "distance_Å": 3.27, "neighbours": 1, "J_meV": 0.7}, {"pair": "V–V", "distance_Å": 4.94, "neighbours": 2, "J_meV": 0.11}, {"pair": "V–V", "distance_Å": 5.11, "neighbours": 2, "J_meV": 0.13}, {"pair": "V–V", "distance_Å": 5.41, "neighbours": 1, "J_meV": -0.4}, {"pair": "V–V", "distance_Å": 5.67, "neighbours": 2, "J_meV": 0.33}, {"pair": "V–V", "distance_Å": 5.73, "neighbours": 2, "J_meV": 1.1}, {"pair": "V–V", "distance_Å": 6.34, "neighbours": 2, "J_meV": 0.41}, {"pair": "V–V", "distance_Å": 6.96, "neighbours": 2, "J_meV": 0.14}]}, "structure": {"cell": {"a": 5.115, "b": 4.945, "c": 12.675, "beta": 106.01}, "sites": [["V", "4e", 0.1182, 0.2238, 0.067], ["Te", "4e", 0.3223, 0.195, 0.3341], ["O", "4e", 0.0722, 0.077, 0.2019], ["O", "4e", 0.1262, 0.049, 0.4304], ["O", "4e", 0.2391, 0.5481, 0.5143], ["O", "4e", 0.4456, 0.1121, 0.6598]], "relaxed_in": "r²SCAN+U (U = 1 eV on V)", "starting_structure": "a calculated one from the Materials Project"}, "ground_state": {"method": "r²SCAN+U", "program": "dft", "energy_above_hull_meV_per_atom": 0, "magnetic_order": "ferromagnetic"}, "notes_on_the_results": {"notes": ["They are fitted to E = −Σ J e·e over pairs of unit vectors, so a positive J favours parallel spins. There are 11 couplings, out to 7.1 Å, which take in those of longer bonds. Of the couplings, 2 are too small to tell from none, and taken as none. The fit has no separate term for 2 bonds within that reach. The fit misses the energies by 0.09 meV per spin, where those energies span 15 meV per spin.", "All of one atom's couplings add up to: V +15.9 meV.", "In the model this order is stable against every small turn, so no spiral, canting or other order lies lower.", "The magnons are from linear spin-wave theory without anisotropy. Their stiffness is the geometric mean of three principal values that run from 19 to 130 meV Å².", "The remaining notes are on the crystal's structure and ground state.", "Another structure of this formula, a measured one (COD 1530411) in space group P2_1/c too but with its atoms arranged differently, lies 10 meV per atom above the crystal.", "The gap depends on the magnetic order: on the k-points of the final runs in r²SCAN+U, an order with opposed spins at +1.2 meV per V has a gap about 0.4 eV wider than the given order's."]}, "run_times": {"this_property": ["r²SCAN+U single point, 3 runs (24 atoms, 32 k-points, spin-polarised): 41 to 60 s each on 4 vCPUs (AMD EPYC), summing to 2.6 min.", "r²SCAN+U single point, 16 runs (spin-polarised): from 22 s (24 atoms, 32 k-points) to 67 s (48 atoms, 15 k-points) on 16 vCPUs (AMD EPYC), summing to 12 min.", "UppASD, classical Heisenberg Monte Carlo temperature scan with the model's ground state and spin waves (4 spins and 30 couplings per cell, supercells of some thousands of spins): 17 s on 16 vCPUs (AMD EPYC).", "Together these used 3.4 vCPU-hours."]}}